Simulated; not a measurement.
{"formula": "WCrCo2", "space_group": "P4/mmm", "property": "plasma frequency and Fermi velocity", "method": {"name": "r²SCAN", "program": "The DFT code and BoltzTraP2 26.3.1", "known_error": "In our tests on 28 metals, its plasma frequencies missed the measured ones by 13% in the median and were mostly too high, most of all in the magnets Fe and FeSn, at 1.7 and 2.6 times the measured."}, "notes": ["BoltzTraP2 interpolated the bands from 196 irreducible k-points. The sums over the Fermi surface are at 300 K, without spin–orbit coupling. The plasma frequency is Drude's, unscreened. All electrons are taken to have one mean free path λ, which isn't calculated. Correlations that make electrons heavier are left out.", "These are the figures of the magnetic order that is given, and can change much with that order.", "The remaining notes are on the crystal's structure and ground state.", "r²SCAN puts the magnetic metals Cr, Fe and Co too low in energy beside many of their compounds, so one that has been made can seem unstable, most of all where that element is among its competing phases.", "r²SCAN can give a metal moments that are too large, or that the real one lacks, and can choose the wrong order."], "values": {"plasma_frequency_eV": 4.97, "rms_fermi_velocity_1e5_m_per_s": 4.69, "resistivity_times_mean_free_path_1e-16_ohm_m2": 10.0, "lowest_plasma_frequency_eV": 4.72, "highest_plasma_frequency_eV": 5.43, "resistivity_times_mean_free_path_along_best_axis_1e-16_ohm_m2": 8.72, "resistivity_times_mean_free_path_along_worst_axis_1e-16_ohm_m2": 10.8}, "structure": {"cell": {"a": 3.625, "c": 3.602}, "sites": [["W", "1a", 0, 0, 0], ["Cr", "1c", 0.5, 0.5, 0], ["Co", "2e", 0, 0.5, 0.5]], "relaxed_in": "r²SCAN", "starting_structure": "a calculated one from the Alexandria database"}, "ground_state": {"method": "r²SCAN", "program": "dft", "energy_above_hull_meV_per_atom": 225, "magnetic_order": "antiferromagnetic"}, "notes_on_the_results": {"notes": ["The plasma frequency is 4.72 eV in the ab plane and 5.43 along c, with a root mean square of 4.97. On their own k-mesh, these sums have 0.51 states per eV and atom at the Fermi level.", "The resistivity times λ is 10.8 × 10⁻¹⁶ Ω m² in the ab plane and 8.72 along c, with a harmonic mean of 10.0."]}, "run_times": {"this_property": ["r²SCAN single point with band energies, 3 runs (8 atoms, 10×10×10 k-mesh, spin-polarised): from 14 s (bands at 75 k-points) to 51 s (bands at 320 k-points) on 16 vCPUs (Intel Xeon), summing to 82 s.", "BoltzTraP2, band interpolation and Boltzmann transport, 2 runs (8 atoms, 20 bands): 11 s (196 irreducible k-points) and 21 s (75 irreducible k-points) on 4 vCPUs.", "Together these used 24 vCPU-minutes."]}}